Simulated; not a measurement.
{"formula": "CsPbBeCl5", "space_group": "C2/c", "property": "relaxed structure and formation energy", "method": {"name": "r²SCAN+rVV10", "program": "dft"}, "notes": ["A learned potential took the relaxation's first steps, and DFT finished it. No distortion of lower symmetry was looked for, except any that an order of spins or orbitals brings, so the crystal may be unstable against one.", "The values with spin–orbit coupling rest on a further run, with no atom moved. All the others leave it out. In our tests on four compounds of Pb, formation energies lay 0.12 eV per atom below measured enthalpies on average without the coupling, and 0.03 below with it.", "The hull is built from a list of measured and predicted phases of these elements, in the same method. Most of those were relaxed by a learned potential and then loosely by DFT, which in a few left the potential's cell as it was.", "Without spin–orbit coupling, which lowers free atoms of Tl, Pb, Bi and Po, the cohesive energy is too high.", "A label such as Cl1 counts that element's sites, in the structure's order.", "The formation energy is relative to bcc Cs, fcc Pb, hcp Be and Cl₂ molecules.", "Our list of phases has no other structure of this formula, so none was compared.", "Without spin–orbit coupling, the gap in r²SCAN+rVV10 of a halide of Tl or Pb is typically about 10% too narrow.", "With spin–orbit coupling a gap in r²SCAN+rVV10 is usually too narrow, so it needn't be nearer the real one than the gap without."], "values": {"formation_energy_eV_per_atom": -1.739, "energy_above_hull_meV_per_atom": 90, "cohesive_energy_eV_per_atom": 3.53, "band_gap_eV": 3.65, "gap_is_direct": false, "least_direct_gap_eV": 3.89, "density_g_per_cm3": 3.57, "volume_Å3_per_atom": 30.59, "magnetic_order": "none", "formation_energy_with_spin_orbit_eV_per_atom": -1.7, "band_gap_with_spin_orbit_eV": 3.12, "least_direct_gap_with_spin_orbit_eV": 3.3, "dimensions_of_bonding": 3, "is_polar": false, "nearest_neighbours_Å": {"Be–Cl": 2.04, "Pb–Cl": 2.74, "Cs–Cl": 3.24}, "neighbours": {"Cs": "9 Cl (5 at 3.24 to 3.39 and 4 at 3.96 to 4.17 Å) and 1 Be at 4.12 Å [2 more Cl at 4.94 Å]", "Pb": "6 Cl (2 at 2.74, 2 at 2.97 and 2 at 3.00 Å) [PbCl₆ octahedron, angles 80 to 100°]", "Be": "4 Cl (2 at 2.04 and 2 at 2.06 Å) [BeCl₄ tetrahedron, angles 106 to 112°]", "Cl1": "2 Pb at 2.74 Å (125° apart) and 1 Cs at 3.24 Å", "Cl2": "1 Be at 2.04 Å, 1 Pb at 2.97 Å and 2 Cs at 3.39 and 3.96 Å", "Cl3": "1 Be at 2.06 Å, 1 Pb at 3.00 Å and 2 Cs at 3.39 and 4.17 Å"}, "lowest_mixture_of_other_formulas": [{"formula": "CsBeCl3", "space_group": "C2/m", "share_of_atoms": 0.625, "formation_energy_eV_per_atom": -2.049, "structure_is_from": "OQMD"}, {"formula": "PbCl2", "space_group": "Pnma", "share_of_atoms": 0.375, "formation_energy_eV_per_atom": -1.464, "structure_is_from": "the Materials Project"}], "energy_above_that_mixture_meV_per_atom": 90}, "structure": {"cell": {"a": 9.118, "b": 12.429, "c": 9.697, "beta": 117.05}, "sites": [["Cs", "4e", 0, 0.3628, 0.25], ["Pb", "4a", 0, 0, 0], ["Be", "4e", 0, 0.6941, 0.25], ["Cl", "4e", 0, 0.1025, 0.25], ["Cl", "8f", 0.1065, 0.2146, 0.6454], ["Cl", "8f", 0.1718, 0.4009, 0.9213]], "relaxed_in": "r²SCAN+rVV10", "before_relaxation": {"source": "a calculated one from the Alexandria database", "space_group": "C2/c", "cell": {"a": 9.314, "b": 12.409, "c": 10.19, "beta": 115.49}, "sites": [["Cs", "4e", 0, 0.3553, 0.25], ["Pb", "4a", 0, 0, 0], ["Be", "4e", 0, 0.6924, 0.25], ["Cl", "4e", 0, 0.0897, 0.25], ["Cl", "8f", 0.1008, 0.2153, 0.6441], ["Cl", "8f", 0.169, 0.4039, 0.9052]]}}, "notes_on_the_results": {"notes": ["Through its 6 Cl, Pb shares corners with 2 Pb (Pb–Cl–Pb 125°) and 4 Be. Through its 4 Cl, Be shares corners with 4 Pb. That count leaves out Cs.", "No moments survive from a start with parallel spins.", "The band gap is indirect, from the zone-boundary point k = (0, 1, 0) to Γ. The least direct gap lies at Γ. Here k is in the reciprocal axes of the conventional cell."], "on_the_method": {"known_error": "On compounds with a large volume per atom in our tests, it missed measured formation enthalpies by 0.06 eV per atom and volumes by 1.7% on average. Its competing phases and elements may have used any of our builds. Put on one zero, their energies agreed within 0.13 meV per atom in nine of ten, but about one magnetic run in fifty ended in another state."}}, "run_times": {"relaxation_and_ground_state": ["The learned potential PET-MAD, first guess at the structure, which DFT may not use (16 atoms): 17 s on 4 vCPUs (Intel Xeon).", "r²SCAN+rVV10 single point, 2 runs (16 atoms): 9 s (3×3×3 k-mesh, spin-polarised) and 13 s (84 k-points) on 16 vCPUs (Intel Xeon).", "r²SCAN+rVV10 single point (16 atoms, 16 k-points): 24 s on 4 vCPUs (Intel Xeon).", "r²SCAN+rVV10 relaxation (16 atoms, 3×3×3 k-mesh, 6 steps): 6 s on 16 vCPUs (AMD EPYC).", "r²SCAN+rVV10 single point with band energies, 3 runs (16 atoms, 3×3×3 k-mesh): from 5 s (bands at 42 k-points) to 31 s (bands at 77 k-points) on 16 vCPUs, summing to 53 s.", "r²SCAN+rVV10+SOC single point with band energies, 2 runs (16 atoms, 16 k-points): 17 s (bands at 10 k-points) and 21 s (with a search for the band edges over many further k-points) on 16 vCPUs (Intel Xeon).", "Together these used 34 vCPU-minutes."]}}